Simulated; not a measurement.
{"formula": "YCr(PO4)2", "space_group": "P-3m1", "property": "electric field gradients and quadrupole couplings", "method": {"name": "r²SCAN+U (U = 1 eV on Cr)", "program": "dft", "known_error": "In our tests on 74 crystals, none a known magnet or with a U, 83 quadrupole couplings lay typically 10% from the measured ones, but small ones can be far off, and in four salts with nearly degenerate d orbitals Fe's Mössbauer splittings were mostly 1.6 to 3 times too large."}, "notes": ["The gradients are for atoms at rest. Vzz is the tensor's principal value of largest size. A coupling is the size of eQVzz/h, for the isotope's tabulated quadrupole moment Q (Stone, IAEA, INDC(NDS)-0833, 2021). A site's number counts its element's sites in the structure's order.", "The gradients are those of the magnetic state, whose order, uneven filling of the orbitals or slight distortion can give a site a gradient or an asymmetry that the structure's symmetry forbids. Where it makes a site's atoms differ, the largest is given. An NQR line leaves out the hyperfine field of that order, which would split it.", "The remaining notes are on the crystal's structure and ground state.", "In our tests on oxides, the gap in r²SCAN with a U missed measured ones by 0.5 eV on average, and was about as often too wide as too narrow.", "r²SCAN+U can choose the wrong magnetic order, or give one to a crystal that really has none."], "values": {"sites": {"Y": {"Vzz_1e21_V_per_m2": -13.4, "asymmetry": 0.0}, "Cr": {"Vzz_1e21_V_per_m2": -1.17, "asymmetry": 0.02, "isotope": "53Cr", "quadrupole_coupling_size_MHz": 4.24, "highest_NQR_line_MHz": 2.12}, "P": {"Vzz_1e21_V_per_m2": -2.28, "asymmetry": 0.0}, "O1": {"Vzz_1e21_V_per_m2": 6.53, "asymmetry": 0.0, "Vzz_axis": "along c (towards a neighbouring P)", "isotope": "17O", "quadrupole_coupling_size_MHz": 4.04, "highest_NQR_line_MHz": 1.21}, "O2": {"Vzz_1e21_V_per_m2": 9.96, "asymmetry": 0.56, "Vzz_axis": "towards a neighbouring P", "isotope": "17O", "quadrupole_coupling_size_MHz": 6.17, "highest_NQR_line_MHz": 1.75}}}, "structure": {"cell": {"a": 5.059, "c": 6.425}, "sites": [["Y", "1a", 0, 0, 0], ["Cr", "1b", 0, 0, 0.5], ["P", "2d", "1/3", "2/3", 0.2234], ["O", "2d", "1/3", "2/3", 0.9874], ["O", "6i", 0.1669, 0.8331, 0.2977]], "relaxed_in": "r²SCAN+U (U = 1 eV on Cr)", "starting_structure": "a calculated one from the Alexandria database"}, "ground_state": {"method": "r²SCAN+U", "program": "dft", "energy_above_hull_meV_per_atom": 101, "magnetic_order": "antiferromagnetic"}, "notes_on_the_results": {"notes": ["By Löwdin's projections, O1's p orbital along the axis of Vzz holds 1.58 electrons, and the two across it 1.75 each on average; O2's p orbital along the axis of Vzz holds 1.55 electrons, and the two across it 1.78 each on average. These counts move charge from anions to cations, so they compare only between sites with like neighbours, and to about 0.03 electron. In our tests such counts followed large changes of a gradient, but not always those of about 10%."]}, "run_times": {"this_property": ["r²SCAN+U single point with electric field gradients (24 atoms, 144 k-points, spin-polarised): 17 s on 16 vCPUs (AMD EPYC).", "r²SCAN+U single point (24 atoms, 144 k-points, spin-polarised): 22 s on 16 vCPUs (AMD EPYC).", "Together these used 10 vCPU-minutes."]}}